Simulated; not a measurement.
{"property": "XPS core-level shifts at a defect", "host": "monoclinic HfO₂", "formula": "HfO2", "space_group": "P2_1/c", "defect": "Na on a site of Hf", "symbol": "Na_Hf(-3)", "charge": -3, "series": ["Core-level shifts of the host's atoms around a guest on a site of Hf in monoclinic HfO₂"], "method": "Every value is calculated by DFT, and not measured, in the plane-wave PAW program VASP 6.6.1. The cell has 144 sites, on a lattice from r²SCAN in our DFT code, with one mean-value k-point, a cutoff of 410 eV, a finer grid for the density than usual and the PAW files Hf_sv_GW, Na_pv and O. The start is the lowest state of this charge in an earlier search of many sites, shapes and spins, in r²SCAN and HSE06. Its relaxation is in the meta-GGA r²SCAN, as a closed shell. That state's bonds, charges and core levels are used to choose at most three atoms, within 5.5 Å of the defect. On that structure, r²SCAN, the screened hybrid HSE06 and the GGA PBEsol give each one's binding energy as the difference of two total energies (ΔSCF), without and with a whole core hole. Its electron leaves the cell, the valence electrons relax, and the atoms and the other core electrons are held. The hole has no spin, and there is no spin–orbit coupling. Such an energy holds a constant of the PAW file, so only its shift is given, from a reference in the same supercell. Our own code aligns each cell with the perfect one by its far atoms' core levels, and takes out the potential of a charged defect's images, as Kumagai and Oba's point charges (Phys. Rev. B 89, 195205) in the crystal's calculated static permittivity. Bader charges are from critic2, with the smooth valence density summed in the whole density's basins, so they can differ from all-electron ones. The warm-ups start from neutral atoms' density, which in a charged cell draws a harmless warning from VASP's mixer (BRMIX).", "definitions": "A positive shift is to a higher binding energy. It's that between two peaks of one sample, with one Fermi level, in the limit of few defects. A defect that moves the Fermi level also moves all the peaks together, which isn't counted. A charged defect's own potential is counted, with no screening by free carriers or by a nearby defect of the other sign. The initial-state part is from the Kohn–Sham core level in the ground state, and the screening part is the rest, which is negative where the electrons screen the hole better than at the reference. The final state is the one that an SCF with a closed shell reached, and there are no satellites, widths or intensities. Few atoms lie beside a dilute defect, so a shift doesn't show that its peak could be seen. A small v is a vacancy.", "lab_check": "This method missed its lab check, whose mark was a mean miss of 25%. On 36 shifts of a host's atom with one or two known bonds changed, r²SCAN's mean miss was 0.63 eV, or 56% of the measured shifts' mean size (59% in HSE06 and 52% in PBEsol). Of the 34 that were measured at 0.3 eV or more, it gave 33 the right sign and 1 almost no shift, but it gave the smaller shift of Si–H in silicon the wrong sign. All are lines of O, C, Si, Ge or As, so no metal's line was checked, and none was measured at a lone defect in a bulk crystal. They are of the same bond at a surface, at an interface or in a film, where its strain, screening and charge differ. Our shift was too large in 13 of the 14 where our defect was charged (mostly O–H), and too small in 15 of the 22 where it was neutral. On 6 shifts between two forms of a guest, mostly in heavily doped or implanted samples, r²SCAN's mean miss was 2.55 eV (89%), with every sign right. Most of that miss is from two shifts in SiO₂ between forms of opposite charge, which it made about 2.5 times too large.", "known_error": "In our tests in r²SCAN, a cell about twice as large moved 35 shifts at 16 charged defects by a mean 0.02 eV (1.5% of their mean size) and at most 0.08, and 12 shifts at 6 neutral ones by a mean 0.04 eV (6%) and at most 0.15, at a deep defect in silicon. A cutoff of 600 eV with harder PAW files for the light elements moved 20 shifts by a mean 0.01 eV (0.7%). Like atoms' core levels in the perfect cells differ by up to 0.04 eV, and mostly by under 0.01, so a shift of under 0.1 eV means little. Searching 47 defects again, with three times the random moves, found a state that was over 0.1 eV lower at 5 of their 154 stable charges (3%), all in oxides.", "notes": ["Na's own line isn't given, as this defect is the reference for Na's other forms in this crystal.", "In our tests on a few gas molecules, this PAW file for Hf, with its frozen core, made Hf 4f shifts from the HfO₂ molecule's line about 0.3 eV (19%) larger than all-electron ΔSCF's in PySCF."], "lines": [{"line": "O 1s", "atom": "O3", "which": "the O whose bonds the defect changes most, or one of several such, which is on or near a site of its own, 2.2 Å from the nearest part of the defect", "neighbours_in_r²SCAN": "2 Hf at 1.94 to 2.02 Å and 1 Na at 2.21 Å", "Bader_charge_in_r²SCAN_e": -1.26, "against": "the line of O on the same kind of site in the perfect crystal", "shift_eV": {"r²SCAN": -1.44, "HSE06": -1.49, "PBEsol": -1.39}, "shift_from_the_mean_line_of_all_its_sites_eV": {"r²SCAN": -1.68, "HSE06": -1.75, "PBEsol": -1.63}, "agreement_between_methods": "The three methods agree on the sign. They span 0.10 eV, or 7% of their mean size.", "parts_in_r²SCAN_eV": {"initial_state": -1.42, "screening": -0.02}, "alignment_and_images_included_in_r²SCAN_eV": -0.65, "reference_sites_in_r²SCAN": [{"share": 0.5, "neighbours": "4 Hf at 2.14 to 2.25 Å", "Bader_charge_e": -1.36, "shift_from_the_mean_eV": 0.24}, {"is_this_atom's": true, "share": 0.5, "neighbours": "3 Hf at 2.04 to 2.14 Å", "Bader_charge_e": -1.3, "shift_from_the_mean_eV": -0.24}]}, {"line": "Hf 4f", "atom": "Hf9", "which": "of the Hf at and around the defect, the one with the largest initial-state shift, which is on or near a site of its own, 3.2 Å from the nearest part of the defect", "neighbours_in_r²SCAN": "7 O at 1.97 to 2.32 Å", "Bader_charge_in_r²SCAN_e": 2.63, "against": "the line of Hf in the perfect crystal", "shift_eV": {"r²SCAN": -0.9, "HSE06": -0.93, "PBEsol": -0.87}, "agreement_between_methods": "The three methods agree on the sign. They span 0.06 eV, or 7% of their mean size.", "parts_in_r²SCAN_eV": {"initial_state": -0.9, "screening": 0.0}, "alignment_and_images_included_in_r²SCAN_eV": -0.64, "reference_sites_in_r²SCAN": [{"neighbours": "7 O at 2.04 to 2.25 Å", "Bader_charge_e": 2.66}]}], "structure_in_r²SCAN": {"shape": "One Na lies on a 7-fold site of Hf, with 7 O at 2.19 to 2.44 Å.", "largest_force_eV_per_Å": 0.03, "triplet_above_the_closed_shell_at_this_structure_and_k_point_eV": 4.65, "nearest_and_most_shifted_atoms": {"columns": "atom, x, y and z (Å from the defect's middle), Bader charge (e), and initial-state shift (eV; Hf 4f and O 1s) from its own site in the perfect crystal, or for one of the defect's own atoms from its reference", "rows": ["Na1 0.000 0.000 0.000 +0.86 –", "O2 1.887 1.064 0.318 -1.26 -1.35", "O3 1.200 -1.699 -0.736 -1.26 -1.42", "O4 -0.708 1.514 -1.533 -1.33 -1.19", "O5 0.778 -0.726 2.086 -1.26 -1.23", "O6 -1.181 1.606 1.249 -1.32 -1.02", "O7 -1.701 -1.264 1.100 -1.34 -1.23", "O8 -1.230 -1.192 -1.743 -1.34 -1.18", "Hf9 2.410 0.369 2.128 +2.63 -0.90", "Hf10 -2.174 2.500 -0.437 +2.65 -0.65", "Hf11 -2.141 -2.584 -0.418 +2.66 -0.65", "Hf12 -2.587 0.359 2.151 +2.65 -0.66", "Hf13 0.461 -2.186 -2.547 +2.64 -0.79", "Hf14 -0.422 -2.180 2.597 +2.63 -0.82", "Hf15 -1.747 0.364 -3.018 +2.64 -0.66", "O16 -3.400 1.016 0.276 -1.30 -0.61"]}, "primitive_cell_Å": ["5.1136 0.0000 -0.0068", "0.0000 5.1816 0.0000", "-0.8647 0.0000 5.2237"], "supercell_matrix": [[-1, 2, -1], [1, 2, 1], [2, -1, -1]], "nearest_image_Å": 12.4}, "run_times": ["r²SCAN relaxation in VASP, with core levels and a triplet's single point (144 atoms): 897 s on 16 vCPUs (AMD EPYC).", "r²SCAN relaxation of the perfect cell in VASP, with core levels (144 atoms): 401 s on 16 vCPUs (AMD EPYC).", "r²SCAN single point in VASP, and its Bader charges in critic2, 2 runs (144 atoms): 495 to 543 s each on 16 vCPUs (AMD EPYC).", "r²SCAN single points without a core hole and with each, in VASP, from a semilocal warm-up, 3 runs (144 atoms): 450 to 1,781 s each on 16 vCPUs (AMD EPYC).", "HSE06 single point without a core hole, in VASP, from a semilocal warm-up, 2 runs (144 atoms): 1,545 to 2,151 s each on 16 vCPUs (AMD EPYC).", "HSE06 single point with a core hole, in VASP, from a semilocal warm-up, 5 runs (144 atoms): 1,078 to 1,711 s each on 16 vCPUs (AMD EPYC, Intel Xeon).", "PBEsol single points without a core hole and with each, in VASP, from a semilocal warm-up, 3 runs (144 atoms): 258 to 359 s each on 16 vCPUs (AMD EPYC).", "PBEsol single point without a core hole, in VASP, from a semilocal warm-up (144 atoms): 178 s on 16 vCPUs (AMD EPYC)."]}